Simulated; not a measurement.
{"series": "H beside C on the O site of amorphous InGa₃Zn₂O₈ in a stack of amorphous Al₂O₃ on amorphous InGa₃Zn₂O₈, by its depth at interface 1, amorphous InGa₃Zn₂O₈ under amorphous Al₂O₃", "what_changes": "its depth, and with it the local bonds and strain, which differ from site to site", "about": "These values are gathered from the members' own records, and the series may have further members that aren't given here. A pair of members is compared in the methods that have both. The methods disagree on it if two put it in opposite orders, each by more than any stated margin, and it's otherwise too close to tell if one is within that margin. Signs are counted likewise. A percentage is null where the mean size is within the margin. Agreement between methods doesn't show that they're right.", "quantities": [{"quantity": "the binding energy against the free atoms or radicals, in eV, with the Fermi level at mid-gap in amorphous InGa₃Zn₂O₈", "methods_and_checks": ["Plane-wave PAW DFT, with waves that fade out about a cutoff of 510 eV and end at 561, the one k-point (¼, ¼, ¼) and 0.01 eV of Gaussian smearing. The meta-GGA r²SCAN and the screened hybrid HSE06 each relaxed all the atoms, at a fixed lattice. The learned potential PET-MAD proposed the forms. Each defect is in its lowest held charge, and a group such as OH is whole unless a note says otherwise. A layer's band edges are calculated apart, in the same functional on a k-mesh, and lined up by the potential at its inner atoms. They are the bulk material's, and lack a thin layer's confinement, though a monolayer's are those of the lone sheet. A crystal's have r²SCAN's shift from spin–orbit coupling, which nothing else has, and a glass's lie in the tails of its bands. Against 10 measured activation energies of H₂'s reaction with dangling bonds and of the H's loss, with zero-point terms, HSE06 was 0.35 eV off on average (16% of their size). That missed our marks, but beat predicting no change between like cases. The others' mean misses were: HISS 0.36 eV (17%), r²SCAN 0.39 eV (18%). At the Si and Ge of a channel, its barriers counted from H₂ in the gas were on average 0.33 eV too low (21%), and its energies to free an H atom 0.48 eV too high (18%). Some of the measured barriers count from H₂ dissolved in the oxide, which could move that first error by 0.1 eV (6%) either way. Those are all in Si, SiGe, SiC or SiO₂, and no other material's, passivant's or step's energy was checked. r²SCAN's anharmonic X–H stretches were on average 2.6% from 12 measured ones, some of them on free surfaces. That failed our check, as it did no better between like cases than predicting no change. Against 10 measured levels of dangling bonds at Si and SiC under SiO₂, HSE06 was 0.58 eV off on average (28% of the gap). That failed our check, as it did no better between like cases than predicting no change. On Si its +1/0 levels were on average 0.31 eV too low (28%), and its 0/−1 levels 0.13 eV too high (12%). On SiC those of a C adatom over a second-layer C, which may not be the measured centre, were 2.01 eV too high (62%). Against 46 measured levels of main-group defects in bulk crystals, placed in the middle of such stacks' channels, HSE06 gave a value for 43, and was 0.13 eV off on average (7% of the gap). That missed our marks, but beat predicting no change between like cases. Against 24 measured levels of transition metals placed likewise, HSE06 was 0.18 eV off on average (13% of the gap). That passed our check. Against 9 measured levels in insulators, which are less surely assigned, HSE06 gave a value for 7, and was 0.54 eV off on average (8% of the insulator's calculated gap), mostly too low. That missed our marks, but beat predicting no change between like cases. Against 36 measured valence offsets at insulators, HSE06 was 0.73 eV off on average (36% of their size), mostly too low. That missed our marks, but beat predicting no change between like cases. HSE06's isotropic hyperfine couplings were a median of 22% from 9 measured ones. That missed our marks, but beat predicting no change between like cases."], "members": [{"member": "at a depth of 1.0 Å (O216, which was bonded to one Al, one Ga and one Zn)", "note": "At mid-gap HSE06 has the charge +6 when bare, and +7 with the passivant. In HSE06's charge +7, +6, +5, +4, +3, +2 and +1 the passivant isn't bonded to C271, as it is in the rest. A level between the two sorts moves the passivant, which may have a barrier. This site's other passivants may count from the higher form, so their energies needn't compare with these. Bare: In r²SCAN charge +4 lies 0.83 eV lower, by its relaxation alone, once the defect has moved to a site nearby, which isn't counted here. Bare: In HSE06 these atoms have left their sites in the clean stack, by up to 3.5 Å: in charge +6, C271 and O215; in charge +4, C271 and O138; in charge +3, +2, +1 and 0, O138. The energies and levels of such a charge include that rearrangement. Bare: In HSE06's charge +6 and +2 the stack has rebonded well beyond the defect, and an atom over 5 Å away has moved by over 1 Å. Its energy and levels include that rearrangement. Bare: In HSE06 the far atoms' potential fits the model of charge +6 poorly, so its correction is less sure. With the passivant: In HSE06 charge +6 lies 0.55 eV lower, by its relaxation alone, once the defect has moved to a site nearby, which isn't counted here. With the passivant: In HSE06 these atoms have left their sites in the clean stack, by up to 3.9 Å: in charge +7, C271 and O215; in charge +6, O138 and O215; in charge +5, O117 and O138; in charge +4, O112 and O215; in charge +3, O215; in charge +2 and +1, O138; in charge 0, C271. The energies and levels of such a charge include that rearrangement. With the passivant: In charge +6, +2 and +1 the atoms ended in different forms in HSE06 and r²SCAN, so part of their difference is one of structure. With the passivant: In HSE06's charge +7, +6, +5, +4 and +3 the stack has rebonded well beyond the defect, and an atom over 5 Å away has moved by over 1 Å. Its energy and levels include that rearrangement. With the passivant: In HSE06 the far atoms' potential fits the model of charge +7, +6, +5, +4 and +3 poorly, so its correction is less sure. ", "HSE06": 3.24, "HISS": 3.39, "r²SCAN": 2.89}, {"member": "at a depth of 1.1 Å (O253, which was bonded to two Ga and two Zn)", "note": "At mid-gap HSE06 has the charge +6 when bare, and +7 with the passivant. In HSE06's charge +7, +4 and +3 the passivant isn't bonded to C271, as it is in the rest. A level between the two sorts moves the passivant, which may have a barrier. This site's other passivants may count from the higher form, so their energies needn't compare with these. Bare: In HSE06 these atoms have left their sites in the clean stack, by up to 3.9 Å: in charge +6, C271, Ga8, Ga18, In31, Zn44, Zn56 and Zn60; in charge +4, C271, Ga18, Zn44, Zn60 and O130; in charge +3 and +2, C271 and Zn44. The energies and levels of such a charge include that rearrangement. Bare: In charge +3 and +2 the atoms ended in different forms in HSE06 and r²SCAN, so part of their difference is one of structure. Bare: In HSE06's charge +6 and +4 the stack has rebonded well beyond the defect, and an atom over 5 Å away has moved by over 1 Å. Its energy and levels include that rearrangement. Bare: In HSE06 the far atoms' potential fits the model of charge +6 poorly, so its correction is less sure. With the passivant: In HSE06 these atoms have left their sites in the clean stack, by up to 3.8 Å: in charge +7, C271, Ga8, In31, Zn56, Zn57 and Zn60; in charge +5, Ga18, Zn44, O83, O117, O130 and O204; in charge +4 and +3, C271, Zn44 and O83; in charge +2, C271, Ga18 and Zn44; in charge +1, C271; in charge 0 and −1, Zn44. The energies and levels of such a charge include that rearrangement. With the passivant: In HSE06's charge +7 and +4 the stack has rebonded well beyond the defect, and an atom over 5 Å away has moved by over 1 Å. Its energy and levels include that rearrangement. With the passivant: In HSE06 the far atoms' potential fits the model of charge +7, +5 and +4 poorly, so its correction is less sure.", "HSE06": 2.95, "HISS": 3.16, "r²SCAN": 2.55}, {"member": "at a depth of 5.9 Å (O224, which was bonded to two In, one Ga and one Zn)", "note": "At mid-gap HSE06 has the charge +6 when bare, and +7 with the passivant. In HSE06's charge +7, +5 and +4 the passivant isn't bonded to C271, as it is in the rest. A level between the two sorts moves the passivant, which may have a barrier. Bare: In HSE06 these atoms have left their sites in the clean stack, by up to 2.4 Å: in charge +6, In33, Zn50, Zn58 and O103; in charge +4, In33. The energies and levels of such a charge include that rearrangement. Bare: In charge +4 the atoms ended in different forms in HSE06 and r²SCAN, so part of their difference is one of structure. Bare: In HSE06's charge +6 the stack has rebonded well beyond the defect, and an atom over 5 Å away has moved by over 1 Å. Its energy and levels include that rearrangement. Bare: In HSE06 the far atoms' potential fits the model of charge +6 and +4 poorly, so its correction is less sure. With the passivant: In HSE06 these atoms have left their sites in the clean stack, by up to 2.3 Å: in charge +7, In33, Zn50, Zn58 and O103; in charge +5, In33 and O243; in charge +3, Zn50. The energies and levels of such a charge include that rearrangement. With the passivant: In charge +2 the atoms ended in different forms in HSE06 and r²SCAN, so part of their difference is one of structure. With the passivant: In HSE06's charge +7 and +5 the stack has rebonded well beyond the defect, and an atom over 5 Å away has moved by over 1 Å. Its energy and levels include that rearrangement. With the passivant: In HSE06 the far atoms' potential fits the model of charge +7 and +5 poorly, so its correction is less sure.", "HSE06": 3.23, "HISS": 3.32, "r²SCAN": 2.95}], "agreement": {"margin": 0.05, "all methods": {"on_each_member's_sign": {"agree": 3, "disagree": 0}, "on_each_pair's_order": {"agree": 2, "disagree": 1}}, "HISS against HSE06": {"on_each_member's_sign": {"agree": 3, "disagree": 0}, "on_each_pair's_order": {"agree": 2, "disagree": 0, "too_close_to_tell": 1}, "mean_difference": 0.15, "mean_absolute_difference_as_percent_of_the_mean_size": 4.8, "mean_absolute_difference_in_changes_between_members_as_percent_of_their_mean_size": 41.4}, "r²SCAN against HSE06": {"on_each_member's_sign": {"agree": 3, "disagree": 0}, "on_each_pair's_order": {"agree": 2, "disagree": 0, "too_close_to_tell": 1}, "mean_difference": -0.343, "mean_absolute_difference_as_percent_of_the_mean_size": 10.9, "mean_absolute_difference_in_changes_between_members_as_percent_of_their_mean_size": 41.4}}}, {"quantity": "the energy that passivation takes up, in eV, with atoms exchanged with their elements and the Fermi level at mid-gap in amorphous InGa₃Zn₂O₈", "methods_and_checks": ["Plane-wave PAW DFT, with waves that fade out about a cutoff of 510 eV and end at 561, the one k-point (¼, ¼, ¼) and 0.01 eV of Gaussian smearing. The meta-GGA r²SCAN and the screened hybrid HSE06 each relaxed all the atoms, at a fixed lattice. The learned potential PET-MAD proposed the forms. Each defect is in its lowest held charge, and a group such as OH is whole unless a note says otherwise. A layer's band edges are calculated apart, in the same functional on a k-mesh, and lined up by the potential at its inner atoms. They are the bulk material's, and lack a thin layer's confinement, though a monolayer's are those of the lone sheet. A crystal's have r²SCAN's shift from spin–orbit coupling, which nothing else has, and a glass's lie in the tails of its bands. Against 10 measured activation energies of H₂'s reaction with dangling bonds and of the H's loss, with zero-point terms, HSE06 was 0.35 eV off on average (16% of their size). That missed our marks, but beat predicting no change between like cases. The others' mean misses were: HISS 0.36 eV (17%), r²SCAN 0.39 eV (18%). At the Si and Ge of a channel, its barriers counted from H₂ in the gas were on average 0.33 eV too low (21%), and its energies to free an H atom 0.48 eV too high (18%). Some of the measured barriers count from H₂ dissolved in the oxide, which could move that first error by 0.1 eV (6%) either way. Those are all in Si, SiGe, SiC or SiO₂, and no other material's, passivant's or step's energy was checked. r²SCAN's anharmonic X–H stretches were on average 2.6% from 12 measured ones, some of them on free surfaces. That failed our check, as it did no better between like cases than predicting no change. Against 10 measured levels of dangling bonds at Si and SiC under SiO₂, HSE06 was 0.58 eV off on average (28% of the gap). That failed our check, as it did no better between like cases than predicting no change. On Si its +1/0 levels were on average 0.31 eV too low (28%), and its 0/−1 levels 0.13 eV too high (12%). On SiC those of a C adatom over a second-layer C, which may not be the measured centre, were 2.01 eV too high (62%). Against 46 measured levels of main-group defects in bulk crystals, placed in the middle of such stacks' channels, HSE06 gave a value for 43, and was 0.13 eV off on average (7% of the gap). That missed our marks, but beat predicting no change between like cases. Against 24 measured levels of transition metals placed likewise, HSE06 was 0.18 eV off on average (13% of the gap). That passed our check. Against 9 measured levels in insulators, which are less surely assigned, HSE06 gave a value for 7, and was 0.54 eV off on average (8% of the insulator's calculated gap), mostly too low. That missed our marks, but beat predicting no change between like cases. Against 36 measured valence offsets at insulators, HSE06 was 0.73 eV off on average (36% of their size), mostly too low. That missed our marks, but beat predicting no change between like cases. HSE06's isotropic hyperfine couplings were a median of 22% from 9 measured ones. That missed our marks, but beat predicting no change between like cases."], "members": [{"member": "at a depth of 1.0 Å (O216, which was bonded to one Al, one Ga and one Zn)", "note": "At mid-gap HSE06 has the charge +6 when bare, and +7 with the passivant. In HSE06's charge +7, +6, +5, +4, +3, +2 and +1 the passivant isn't bonded to C271, as it is in the rest. A level between the two sorts moves the passivant, which may have a barrier. This site's other passivants may count from the higher form, so their energies needn't compare with these. Bare: In r²SCAN charge +4 lies 0.83 eV lower, by its relaxation alone, once the defect has moved to a site nearby, which isn't counted here. Bare: In HSE06 these atoms have left their sites in the clean stack, by up to 3.5 Å: in charge +6, C271 and O215; in charge +4, C271 and O138; in charge +3, +2, +1 and 0, O138. The energies and levels of such a charge include that rearrangement. Bare: In HSE06's charge +6 and +2 the stack has rebonded well beyond the defect, and an atom over 5 Å away has moved by over 1 Å. Its energy and levels include that rearrangement. Bare: In HSE06 the far atoms' potential fits the model of charge +6 poorly, so its correction is less sure. With the passivant: In HSE06 charge +6 lies 0.55 eV lower, by its relaxation alone, once the defect has moved to a site nearby, which isn't counted here. With the passivant: In HSE06 these atoms have left their sites in the clean stack, by up to 3.9 Å: in charge +7, C271 and O215; in charge +6, O138 and O215; in charge +5, O117 and O138; in charge +4, O112 and O215; in charge +3, O215; in charge +2 and +1, O138; in charge 0, C271. The energies and levels of such a charge include that rearrangement. With the passivant: In charge +6, +2 and +1 the atoms ended in different forms in HSE06 and r²SCAN, so part of their difference is one of structure. With the passivant: In HSE06's charge +7, +6, +5, +4 and +3 the stack has rebonded well beyond the defect, and an atom over 5 Å away has moved by over 1 Å. Its energy and levels include that rearrangement. With the passivant: In HSE06 the far atoms' potential fits the model of charge +7, +6, +5, +4 and +3 poorly, so its correction is less sure. ", "HSE06": -0.97, "HISS": -1.12, "r²SCAN": -0.55}, {"member": "at a depth of 1.1 Å (O253, which was bonded to two Ga and two Zn)", "note": "At mid-gap HSE06 has the charge +6 when bare, and +7 with the passivant. In HSE06's charge +7, +4 and +3 the passivant isn't bonded to C271, as it is in the rest. A level between the two sorts moves the passivant, which may have a barrier. This site's other passivants may count from the higher form, so their energies needn't compare with these. Bare: In HSE06 these atoms have left their sites in the clean stack, by up to 3.9 Å: in charge +6, C271, Ga8, Ga18, In31, Zn44, Zn56 and Zn60; in charge +4, C271, Ga18, Zn44, Zn60 and O130; in charge +3 and +2, C271 and Zn44. The energies and levels of such a charge include that rearrangement. Bare: In charge +3 and +2 the atoms ended in different forms in HSE06 and r²SCAN, so part of their difference is one of structure. Bare: In HSE06's charge +6 and +4 the stack has rebonded well beyond the defect, and an atom over 5 Å away has moved by over 1 Å. Its energy and levels include that rearrangement. Bare: In HSE06 the far atoms' potential fits the model of charge +6 poorly, so its correction is less sure. With the passivant: In HSE06 these atoms have left their sites in the clean stack, by up to 3.8 Å: in charge +7, C271, Ga8, In31, Zn56, Zn57 and Zn60; in charge +5, Ga18, Zn44, O83, O117, O130 and O204; in charge +4 and +3, C271, Zn44 and O83; in charge +2, C271, Ga18 and Zn44; in charge +1, C271; in charge 0 and −1, Zn44. The energies and levels of such a charge include that rearrangement. With the passivant: In HSE06's charge +7 and +4 the stack has rebonded well beyond the defect, and an atom over 5 Å away has moved by over 1 Å. Its energy and levels include that rearrangement. With the passivant: In HSE06 the far atoms' potential fits the model of charge +7, +5 and +4 poorly, so its correction is less sure.", "HSE06": -0.69, "HISS": -0.9, "r²SCAN": -0.22}, {"member": "at a depth of 5.9 Å (O224, which was bonded to two In, one Ga and one Zn)", "note": "At mid-gap HSE06 has the charge +6 when bare, and +7 with the passivant. In HSE06's charge +7, +5 and +4 the passivant isn't bonded to C271, as it is in the rest. A level between the two sorts moves the passivant, which may have a barrier. Bare: In HSE06 these atoms have left their sites in the clean stack, by up to 2.4 Å: in charge +6, In33, Zn50, Zn58 and O103; in charge +4, In33. The energies and levels of such a charge include that rearrangement. Bare: In charge +4 the atoms ended in different forms in HSE06 and r²SCAN, so part of their difference is one of structure. Bare: In HSE06's charge +6 the stack has rebonded well beyond the defect, and an atom over 5 Å away has moved by over 1 Å. Its energy and levels include that rearrangement. Bare: In HSE06 the far atoms' potential fits the model of charge +6 and +4 poorly, so its correction is less sure. With the passivant: In HSE06 these atoms have left their sites in the clean stack, by up to 2.3 Å: in charge +7, In33, Zn50, Zn58 and O103; in charge +5, In33 and O243; in charge +3, Zn50. The energies and levels of such a charge include that rearrangement. With the passivant: In charge +2 the atoms ended in different forms in HSE06 and r²SCAN, so part of their difference is one of structure. With the passivant: In HSE06's charge +7 and +5 the stack has rebonded well beyond the defect, and an atom over 5 Å away has moved by over 1 Å. Its energy and levels include that rearrangement. With the passivant: In HSE06 the far atoms' potential fits the model of charge +7 and +5 poorly, so its correction is less sure.", "HSE06": -0.96, "HISS": -1.05, "r²SCAN": -0.61}], "agreement": {"margin": 0.05, "all methods": {"on_each_member's_sign": {"agree": 3, "disagree": 0}, "on_each_pair's_order": {"agree": 2, "disagree": 1}}, "HISS against HSE06": {"on_each_member's_sign": {"agree": 3, "disagree": 0}, "on_each_pair's_order": {"agree": 2, "disagree": 0, "too_close_to_tell": 1}, "mean_difference": -0.15, "mean_absolute_difference_as_percent_of_the_mean_size": 17.2, "mean_absolute_difference_in_changes_between_members_as_percent_of_their_mean_size": 42.9}, "r²SCAN against HSE06": {"on_each_member's_sign": {"agree": 3, "disagree": 0}, "on_each_pair's_order": {"agree": 2, "disagree": 0, "too_close_to_tell": 1}, "mean_difference": 0.413, "mean_absolute_difference_as_percent_of_the_mean_size": 47.3, "mean_absolute_difference_in_changes_between_members_as_percent_of_their_mean_size": 42.9}}}, {"quantity": "the level +7/+5 with the passivant, in eV over the valence edge of amorphous InGa₃Zn₂O₈", "methods_and_checks": ["Plane-wave PAW DFT, with waves that fade out about a cutoff of 510 eV and end at 561, the one k-point (¼, ¼, ¼) and 0.01 eV of Gaussian smearing. The meta-GGA r²SCAN and the screened hybrid HSE06 each relaxed all the atoms, at a fixed lattice. The learned potential PET-MAD proposed the forms. Each defect is in its lowest held charge, and a group such as OH is whole unless a note says otherwise. A layer's band edges are calculated apart, in the same functional on a k-mesh, and lined up by the potential at its inner atoms. They are the bulk material's, and lack a thin layer's confinement, though a monolayer's are those of the lone sheet. A crystal's have r²SCAN's shift from spin–orbit coupling, which nothing else has, and a glass's lie in the tails of its bands. Against 10 measured activation energies of H₂'s reaction with dangling bonds and of the H's loss, with zero-point terms, HSE06 was 0.35 eV off on average (16% of their size). That missed our marks, but beat predicting no change between like cases. The others' mean misses were: HISS 0.36 eV (17%), r²SCAN 0.39 eV (18%). At the Si and Ge of a channel, its barriers counted from H₂ in the gas were on average 0.33 eV too low (21%), and its energies to free an H atom 0.48 eV too high (18%). Some of the measured barriers count from H₂ dissolved in the oxide, which could move that first error by 0.1 eV (6%) either way. Those are all in Si, SiGe, SiC or SiO₂, and no other material's, passivant's or step's energy was checked. r²SCAN's anharmonic X–H stretches were on average 2.6% from 12 measured ones, some of them on free surfaces. That failed our check, as it did no better between like cases than predicting no change. Against 10 measured levels of dangling bonds at Si and SiC under SiO₂, HSE06 was 0.58 eV off on average (28% of the gap). That failed our check, as it did no better between like cases than predicting no change. On Si its +1/0 levels were on average 0.31 eV too low (28%), and its 0/−1 levels 0.13 eV too high (12%). On SiC those of a C adatom over a second-layer C, which may not be the measured centre, were 2.01 eV too high (62%). Against 46 measured levels of main-group defects in bulk crystals, placed in the middle of such stacks' channels, HSE06 gave a value for 43, and was 0.13 eV off on average (7% of the gap). That missed our marks, but beat predicting no change between like cases. Against 24 measured levels of transition metals placed likewise, HSE06 was 0.18 eV off on average (13% of the gap). That passed our check. Against 9 measured levels in insulators, which are less surely assigned, HSE06 gave a value for 7, and was 0.54 eV off on average (8% of the insulator's calculated gap), mostly too low. That missed our marks, but beat predicting no change between like cases. Against 36 measured valence offsets at insulators, HSE06 was 0.73 eV off on average (36% of their size), mostly too low. That missed our marks, but beat predicting no change between like cases. HSE06's isotropic hyperfine couplings were a median of 22% from 9 measured ones. That missed our marks, but beat predicting no change between like cases."], "members": [{"member": "at a depth of 1.0 Å (O216, which was bonded to one Al, one Ga and one Zn)", "note": "In HSE06's charge +7, +6, +5, +4, +3, +2 and +1 the passivant isn't bonded to C271, as it is in the rest. A level between the two sorts moves the passivant, which may have a barrier. This site's other passivants may count from the higher form, so their energies needn't compare with these. Bare: In r²SCAN charge +4 lies 0.83 eV lower, by its relaxation alone, once the defect has moved to a site nearby, which isn't counted here. Bare: In HSE06 these atoms have left their sites in the clean stack, by up to 3.5 Å: in charge +6, C271 and O215; in charge +4, C271 and O138; in charge +3, +2, +1 and 0, O138. The energies and levels of such a charge include that rearrangement. Bare: In HSE06's charge +6 and +2 the stack has rebonded well beyond the defect, and an atom over 5 Å away has moved by over 1 Å. Its energy and levels include that rearrangement. Bare: In HSE06 the far atoms' potential fits the model of charge +6 poorly, so its correction is less sure. With the passivant: In HSE06 charge +6 lies 0.55 eV lower, by its relaxation alone, once the defect has moved to a site nearby, which isn't counted here. With the passivant: In HSE06 these atoms have left their sites in the clean stack, by up to 3.9 Å: in charge +7, C271 and O215; in charge +6, O138 and O215; in charge +5, O117 and O138; in charge +4, O112 and O215; in charge +3, O215; in charge +2 and +1, O138; in charge 0, C271. The energies and levels of such a charge include that rearrangement. With the passivant: In charge +6, +2 and +1 the atoms ended in different forms in HSE06 and r²SCAN, so part of their difference is one of structure. With the passivant: In HSE06's charge +7, +6, +5, +4 and +3 the stack has rebonded well beyond the defect, and an atom over 5 Å away has moved by over 1 Å. Its energy and levels include that rearrangement. With the passivant: In HSE06 the far atoms' potential fits the model of charge +7, +6, +5, +4 and +3 poorly, so its correction is less sure. ", "HSE06": 1.91, "HISS": 2.51, "TASK": 0.99, "r²SCAN": 0.95}, {"member": "at a depth of 1.1 Å (O253, which was bonded to two Ga and two Zn)", "note": "In HSE06's charge +7, +4 and +3 the passivant isn't bonded to C271, as it is in the rest. A level between the two sorts moves the passivant, which may have a barrier. This site's other passivants may count from the higher form, so their energies needn't compare with these. Bare: In HSE06 these atoms have left their sites in the clean stack, by up to 3.9 Å: in charge +6, C271, Ga8, Ga18, In31, Zn44, Zn56 and Zn60; in charge +4, C271, Ga18, Zn44, Zn60 and O130; in charge +3 and +2, C271 and Zn44. The energies and levels of such a charge include that rearrangement. Bare: In charge +3 and +2 the atoms ended in different forms in HSE06 and r²SCAN, so part of their difference is one of structure. Bare: In HSE06's charge +6 and +4 the stack has rebonded well beyond the defect, and an atom over 5 Å away has moved by over 1 Å. Its energy and levels include that rearrangement. Bare: In HSE06 the far atoms' potential fits the model of charge +6 poorly, so its correction is less sure. With the passivant: In HSE06 these atoms have left their sites in the clean stack, by up to 3.8 Å: in charge +7, C271, Ga8, In31, Zn56, Zn57 and Zn60; in charge +5, Ga18, Zn44, O83, O117, O130 and O204; in charge +4 and +3, C271, Zn44 and O83; in charge +2, C271, Ga18 and Zn44; in charge +1, C271; in charge 0 and −1, Zn44. The energies and levels of such a charge include that rearrangement. With the passivant: In HSE06's charge +7 and +4 the stack has rebonded well beyond the defect, and an atom over 5 Å away has moved by over 1 Å. Its energy and levels include that rearrangement. With the passivant: In HSE06 the far atoms' potential fits the model of charge +7, +5 and +4 poorly, so its correction is less sure.", "HSE06": 2.77, "HISS": 3.41, "TASK": 1.64, "r²SCAN": 1.74}, {"member": "at a depth of 5.9 Å (O224, which was bonded to two In, one Ga and one Zn)", "note": "In HSE06's charge +7, +5 and +4 the passivant isn't bonded to C271, as it is in the rest. A level between the two sorts moves the passivant, which may have a barrier. Bare: In HSE06 these atoms have left their sites in the clean stack, by up to 2.4 Å: in charge +6, In33, Zn50, Zn58 and O103; in charge +4, In33. The energies and levels of such a charge include that rearrangement. Bare: In charge +4 the atoms ended in different forms in HSE06 and r²SCAN, so part of their difference is one of structure. Bare: In HSE06's charge +6 the stack has rebonded well beyond the defect, and an atom over 5 Å away has moved by over 1 Å. Its energy and levels include that rearrangement. Bare: In HSE06 the far atoms' potential fits the model of charge +6 and +4 poorly, so its correction is less sure. With the passivant: In HSE06 these atoms have left their sites in the clean stack, by up to 2.3 Å: in charge +7, In33, Zn50, Zn58 and O103; in charge +5, In33 and O243; in charge +3, Zn50. The energies and levels of such a charge include that rearrangement. With the passivant: In charge +2 the atoms ended in different forms in HSE06 and r²SCAN, so part of their difference is one of structure. With the passivant: In HSE06's charge +7 and +5 the stack has rebonded well beyond the defect, and an atom over 5 Å away has moved by over 1 Å. Its energy and levels include that rearrangement. With the passivant: In HSE06 the far atoms' potential fits the model of charge +7 and +5 poorly, so its correction is less sure.", "HSE06": 2.32, "HISS": 2.85, "TASK": 1.46, "r²SCAN": 1.42}], "agreement": {"margin": 0.05, "HISS against HSE06": {"on_each_member's_sign": {"agree": 3, "disagree": 0}, "on_each_pair's_order": {"agree": 3, "disagree": 0}, "mean_difference": 0.59, "mean_absolute_difference_as_percent_of_the_mean_size": 25.3, "mean_absolute_difference_in_changes_between_members_as_percent_of_their_mean_size": 12.8}, "TASK against HSE06": {"on_each_member's_sign": {"agree": 3, "disagree": 0}, "on_each_pair's_order": {"agree": 3, "disagree": 0}, "mean_difference": -0.97, "mean_absolute_difference_as_percent_of_the_mean_size": 41.6, "mean_absolute_difference_in_changes_between_members_as_percent_of_their_mean_size": 31.4}, "r²SCAN against HSE06": {"on_each_member's_sign": {"agree": 3, "disagree": 0}, "on_each_pair's_order": {"agree": 3, "disagree": 0}, "mean_difference": -0.963, "mean_absolute_difference_as_percent_of_the_mean_size": 41.3, "mean_absolute_difference_in_changes_between_members_as_percent_of_their_mean_size": 15.1}}}, {"quantity": "the level +5/+4 with the passivant, in eV over the valence edge of amorphous InGa₃Zn₂O₈", "methods_and_checks": ["Plane-wave PAW DFT, with waves that fade out about a cutoff of 510 eV and end at 561, the one k-point (¼, ¼, ¼) and 0.01 eV of Gaussian smearing. The meta-GGA r²SCAN and the screened hybrid HSE06 each relaxed all the atoms, at a fixed lattice. The learned potential PET-MAD proposed the forms. Each defect is in its lowest held charge, and a group such as OH is whole unless a note says otherwise. A layer's band edges are calculated apart, in the same functional on a k-mesh, and lined up by the potential at its inner atoms. They are the bulk material's, and lack a thin layer's confinement, though a monolayer's are those of the lone sheet. A crystal's have r²SCAN's shift from spin–orbit coupling, which nothing else has, and a glass's lie in the tails of its bands. Against 10 measured activation energies of H₂'s reaction with dangling bonds and of the H's loss, with zero-point terms, HSE06 was 0.35 eV off on average (16% of their size). That missed our marks, but beat predicting no change between like cases. The others' mean misses were: HISS 0.36 eV (17%), r²SCAN 0.39 eV (18%). At the Si and Ge of a channel, its barriers counted from H₂ in the gas were on average 0.33 eV too low (21%), and its energies to free an H atom 0.48 eV too high (18%). Some of the measured barriers count from H₂ dissolved in the oxide, which could move that first error by 0.1 eV (6%) either way. Those are all in Si, SiGe, SiC or SiO₂, and no other material's, passivant's or step's energy was checked. r²SCAN's anharmonic X–H stretches were on average 2.6% from 12 measured ones, some of them on free surfaces. That failed our check, as it did no better between like cases than predicting no change. Against 10 measured levels of dangling bonds at Si and SiC under SiO₂, HSE06 was 0.58 eV off on average (28% of the gap). That failed our check, as it did no better between like cases than predicting no change. On Si its +1/0 levels were on average 0.31 eV too low (28%), and its 0/−1 levels 0.13 eV too high (12%). On SiC those of a C adatom over a second-layer C, which may not be the measured centre, were 2.01 eV too high (62%). Against 46 measured levels of main-group defects in bulk crystals, placed in the middle of such stacks' channels, HSE06 gave a value for 43, and was 0.13 eV off on average (7% of the gap). That missed our marks, but beat predicting no change between like cases. Against 24 measured levels of transition metals placed likewise, HSE06 was 0.18 eV off on average (13% of the gap). That passed our check. Against 9 measured levels in insulators, which are less surely assigned, HSE06 gave a value for 7, and was 0.54 eV off on average (8% of the insulator's calculated gap), mostly too low. That missed our marks, but beat predicting no change between like cases. Against 36 measured valence offsets at insulators, HSE06 was 0.73 eV off on average (36% of their size), mostly too low. That missed our marks, but beat predicting no change between like cases. HSE06's isotropic hyperfine couplings were a median of 22% from 9 measured ones. That missed our marks, but beat predicting no change between like cases."], "members": [{"member": "at a depth of 1.0 Å (O216, which was bonded to one Al, one Ga and one Zn)", "note": "In HSE06 these two charges are never the lowest together. In HSE06's charge +7, +6, +5, +4, +3, +2 and +1 the passivant isn't bonded to C271, as it is in the rest. A level between the two sorts moves the passivant, which may have a barrier. This site's other passivants may count from the higher form, so their energies needn't compare with these. Bare: In r²SCAN charge +4 lies 0.83 eV lower, by its relaxation alone, once the defect has moved to a site nearby, which isn't counted here. Bare: In HSE06 these atoms have left their sites in the clean stack, by up to 3.5 Å: in charge +6, C271 and O215; in charge +4, C271 and O138; in charge +3, +2, +1 and 0, O138. The energies and levels of such a charge include that rearrangement. Bare: In HSE06's charge +6 and +2 the stack has rebonded well beyond the defect, and an atom over 5 Å away has moved by over 1 Å. Its energy and levels include that rearrangement. Bare: In HSE06 the far atoms' potential fits the model of charge +6 poorly, so its correction is less sure. With the passivant: In HSE06 charge +6 lies 0.55 eV lower, by its relaxation alone, once the defect has moved to a site nearby, which isn't counted here. With the passivant: In HSE06 these atoms have left their sites in the clean stack, by up to 3.9 Å: in charge +7, C271 and O215; in charge +6, O138 and O215; in charge +5, O117 and O138; in charge +4, O112 and O215; in charge +3, O215; in charge +2 and +1, O138; in charge 0, C271. The energies and levels of such a charge include that rearrangement. With the passivant: In charge +6, +2 and +1 the atoms ended in different forms in HSE06 and r²SCAN, so part of their difference is one of structure. With the passivant: In HSE06's charge +7, +6, +5, +4 and +3 the stack has rebonded well beyond the defect, and an atom over 5 Å away has moved by over 1 Å. Its energy and levels include that rearrangement. With the passivant: In HSE06 the far atoms' potential fits the model of charge +7, +6, +5, +4 and +3 poorly, so its correction is less sure. ", "HSE06": 2.85, "HISS": 3.51, "TASK": 2.48, "r²SCAN": 1.8}, {"member": "at a depth of 1.1 Å (O253, which was bonded to two Ga and two Zn)", "note": "In HSE06 these two charges are never the lowest together. In HSE06's charge +7, +4 and +3 the passivant isn't bonded to C271, as it is in the rest. A level between the two sorts moves the passivant, which may have a barrier. This site's other passivants may count from the higher form, so their energies needn't compare with these. Bare: In HSE06 these atoms have left their sites in the clean stack, by up to 3.9 Å: in charge +6, C271, Ga8, Ga18, In31, Zn44, Zn56 and Zn60; in charge +4, C271, Ga18, Zn44, Zn60 and O130; in charge +3 and +2, C271 and Zn44. The energies and levels of such a charge include that rearrangement. Bare: In charge +3 and +2 the atoms ended in different forms in HSE06 and r²SCAN, so part of their difference is one of structure. Bare: In HSE06's charge +6 and +4 the stack has rebonded well beyond the defect, and an atom over 5 Å away has moved by over 1 Å. Its energy and levels include that rearrangement. Bare: In HSE06 the far atoms' potential fits the model of charge +6 poorly, so its correction is less sure. With the passivant: In HSE06 these atoms have left their sites in the clean stack, by up to 3.8 Å: in charge +7, C271, Ga8, In31, Zn56, Zn57 and Zn60; in charge +5, Ga18, Zn44, O83, O117, O130 and O204; in charge +4 and +3, C271, Zn44 and O83; in charge +2, C271, Ga18 and Zn44; in charge +1, C271; in charge 0 and −1, Zn44. The energies and levels of such a charge include that rearrangement. With the passivant: In HSE06's charge +7 and +4 the stack has rebonded well beyond the defect, and an atom over 5 Å away has moved by over 1 Å. Its energy and levels include that rearrangement. With the passivant: In HSE06 the far atoms' potential fits the model of charge +7, +5 and +4 poorly, so its correction is less sure.", "HSE06": 4.19, "HISS": 5.05, "TASK": 3.34, "r²SCAN": 3.24}, {"member": "at a depth of 5.9 Å (O224, which was bonded to two In, one Ga and one Zn)", "note": "In HSE06 these two charges are never the lowest together. In HSE06's charge +7, +5 and +4 the passivant isn't bonded to C271, as it is in the rest. A level between the two sorts moves the passivant, which may have a barrier. Bare: In HSE06 these atoms have left their sites in the clean stack, by up to 2.4 Å: in charge +6, In33, Zn50, Zn58 and O103; in charge +4, In33. The energies and levels of such a charge include that rearrangement. Bare: In charge +4 the atoms ended in different forms in HSE06 and r²SCAN, so part of their difference is one of structure. Bare: In HSE06's charge +6 the stack has rebonded well beyond the defect, and an atom over 5 Å away has moved by over 1 Å. Its energy and levels include that rearrangement. Bare: In HSE06 the far atoms' potential fits the model of charge +6 and +4 poorly, so its correction is less sure. With the passivant: In HSE06 these atoms have left their sites in the clean stack, by up to 2.3 Å: in charge +7, In33, Zn50, Zn58 and O103; in charge +5, In33 and O243; in charge +3, Zn50. The energies and levels of such a charge include that rearrangement. With the passivant: In charge +2 the atoms ended in different forms in HSE06 and r²SCAN, so part of their difference is one of structure. With the passivant: In HSE06's charge +7 and +5 the stack has rebonded well beyond the defect, and an atom over 5 Å away has moved by over 1 Å. Its energy and levels include that rearrangement. With the passivant: In HSE06 the far atoms' potential fits the model of charge +7 and +5 poorly, so its correction is less sure.", "HSE06": 5.56, "HISS": 6.64, "TASK": 3.94, "r²SCAN": 4.24}], "agreement": {"margin": 0.05, "HISS against HSE06": {"on_each_member's_sign": {"agree": 3, "disagree": 0}, "on_each_pair's_order": {"agree": 3, "disagree": 0}, "mean_difference": 0.867, "mean_absolute_difference_as_percent_of_the_mean_size": 20.6, "mean_absolute_difference_in_changes_between_members_as_percent_of_their_mean_size": 15.5}, "TASK against HSE06": {"on_each_member's_sign": {"agree": 3, "disagree": 0}, "on_each_pair's_order": {"agree": 3, "disagree": 0}, "mean_difference": -0.947, "mean_absolute_difference_as_percent_of_the_mean_size": 22.5, "mean_absolute_difference_in_changes_between_members_as_percent_of_their_mean_size": 46.1}, "r²SCAN against HSE06": {"on_each_member's_sign": {"agree": 3, "disagree": 0}, "on_each_pair's_order": {"agree": 3, "disagree": 0}, "mean_difference": -1.11, "mean_absolute_difference_as_percent_of_the_mean_size": 26.3, "mean_absolute_difference_in_changes_between_members_as_percent_of_their_mean_size": 13.7}}}, {"quantity": "the level +4/+3 with the passivant, in eV over the valence edge of amorphous InGa₃Zn₂O₈", "methods_and_checks": ["Plane-wave PAW DFT, with waves that fade out about a cutoff of 510 eV and end at 561, the one k-point (¼, ¼, ¼) and 0.01 eV of Gaussian smearing. The meta-GGA r²SCAN and the screened hybrid HSE06 each relaxed all the atoms, at a fixed lattice. The learned potential PET-MAD proposed the forms. Each defect is in its lowest held charge, and a group such as OH is whole unless a note says otherwise. A layer's band edges are calculated apart, in the same functional on a k-mesh, and lined up by the potential at its inner atoms. They are the bulk material's, and lack a thin layer's confinement, though a monolayer's are those of the lone sheet. A crystal's have r²SCAN's shift from spin–orbit coupling, which nothing else has, and a glass's lie in the tails of its bands. Against 10 measured activation energies of H₂'s reaction with dangling bonds and of the H's loss, with zero-point terms, HSE06 was 0.35 eV off on average (16% of their size). That missed our marks, but beat predicting no change between like cases. The others' mean misses were: HISS 0.36 eV (17%), r²SCAN 0.39 eV (18%). At the Si and Ge of a channel, its barriers counted from H₂ in the gas were on average 0.33 eV too low (21%), and its energies to free an H atom 0.48 eV too high (18%). Some of the measured barriers count from H₂ dissolved in the oxide, which could move that first error by 0.1 eV (6%) either way. Those are all in Si, SiGe, SiC or SiO₂, and no other material's, passivant's or step's energy was checked. r²SCAN's anharmonic X–H stretches were on average 2.6% from 12 measured ones, some of them on free surfaces. That failed our check, as it did no better between like cases than predicting no change. Against 10 measured levels of dangling bonds at Si and SiC under SiO₂, HSE06 was 0.58 eV off on average (28% of the gap). That failed our check, as it did no better between like cases than predicting no change. On Si its +1/0 levels were on average 0.31 eV too low (28%), and its 0/−1 levels 0.13 eV too high (12%). On SiC those of a C adatom over a second-layer C, which may not be the measured centre, were 2.01 eV too high (62%). Against 46 measured levels of main-group defects in bulk crystals, placed in the middle of such stacks' channels, HSE06 gave a value for 43, and was 0.13 eV off on average (7% of the gap). That missed our marks, but beat predicting no change between like cases. Against 24 measured levels of transition metals placed likewise, HSE06 was 0.18 eV off on average (13% of the gap). That passed our check. Against 9 measured levels in insulators, which are less surely assigned, HSE06 gave a value for 7, and was 0.54 eV off on average (8% of the insulator's calculated gap), mostly too low. That missed our marks, but beat predicting no change between like cases. Against 36 measured valence offsets at insulators, HSE06 was 0.73 eV off on average (36% of their size), mostly too low. That missed our marks, but beat predicting no change between like cases. HSE06's isotropic hyperfine couplings were a median of 22% from 9 measured ones. That missed our marks, but beat predicting no change between like cases."], "members": [{"member": "at a depth of 1.0 Å (O216, which was bonded to one Al, one Ga and one Zn)", "note": "In HSE06 these two charges are never the lowest together. In HSE06's charge +7, +6, +5, +4, +3, +2 and +1 the passivant isn't bonded to C271, as it is in the rest. A level between the two sorts moves the passivant, which may have a barrier. This site's other passivants may count from the higher form, so their energies needn't compare with these. Bare: In r²SCAN charge +4 lies 0.83 eV lower, by its relaxation alone, once the defect has moved to a site nearby, which isn't counted here. Bare: In HSE06 these atoms have left their sites in the clean stack, by up to 3.5 Å: in charge +6, C271 and O215; in charge +4, C271 and O138; in charge +3, +2, +1 and 0, O138. The energies and levels of such a charge include that rearrangement. Bare: In HSE06's charge +6 and +2 the stack has rebonded well beyond the defect, and an atom over 5 Å away has moved by over 1 Å. Its energy and levels include that rearrangement. Bare: In HSE06 the far atoms' potential fits the model of charge +6 poorly, so its correction is less sure. With the passivant: In HSE06 charge +6 lies 0.55 eV lower, by its relaxation alone, once the defect has moved to a site nearby, which isn't counted here. With the passivant: In HSE06 these atoms have left their sites in the clean stack, by up to 3.9 Å: in charge +7, C271 and O215; in charge +6, O138 and O215; in charge +5, O117 and O138; in charge +4, O112 and O215; in charge +3, O215; in charge +2 and +1, O138; in charge 0, C271. The energies and levels of such a charge include that rearrangement. With the passivant: In charge +6, +2 and +1 the atoms ended in different forms in HSE06 and r²SCAN, so part of their difference is one of structure. With the passivant: In HSE06's charge +7, +6, +5, +4 and +3 the stack has rebonded well beyond the defect, and an atom over 5 Å away has moved by over 1 Å. Its energy and levels include that rearrangement. With the passivant: In HSE06 the far atoms' potential fits the model of charge +7, +6, +5, +4 and +3 poorly, so its correction is less sure. ", "HSE06": 2.14, "HISS": 2.63, "TASK": 0.73, "r²SCAN": 1.07}, {"member": "at a depth of 1.1 Å (O253, which was bonded to two Ga and two Zn)", "note": "In HSE06 these two charges are never the lowest together. In HSE06's charge +7, +4 and +3 the passivant isn't bonded to C271, as it is in the rest. A level between the two sorts moves the passivant, which may have a barrier. This site's other passivants may count from the higher form, so their energies needn't compare with these. Bare: In HSE06 these atoms have left their sites in the clean stack, by up to 3.9 Å: in charge +6, C271, Ga8, Ga18, In31, Zn44, Zn56 and Zn60; in charge +4, C271, Ga18, Zn44, Zn60 and O130; in charge +3 and +2, C271 and Zn44. The energies and levels of such a charge include that rearrangement. Bare: In charge +3 and +2 the atoms ended in different forms in HSE06 and r²SCAN, so part of their difference is one of structure. Bare: In HSE06's charge +6 and +4 the stack has rebonded well beyond the defect, and an atom over 5 Å away has moved by over 1 Å. Its energy and levels include that rearrangement. Bare: In HSE06 the far atoms' potential fits the model of charge +6 poorly, so its correction is less sure. With the passivant: In HSE06 these atoms have left their sites in the clean stack, by up to 3.8 Å: in charge +7, C271, Ga8, In31, Zn56, Zn57 and Zn60; in charge +5, Ga18, Zn44, O83, O117, O130 and O204; in charge +4 and +3, C271, Zn44 and O83; in charge +2, C271, Ga18 and Zn44; in charge +1, C271; in charge 0 and −1, Zn44. The energies and levels of such a charge include that rearrangement. With the passivant: In HSE06's charge +7 and +4 the stack has rebonded well beyond the defect, and an atom over 5 Å away has moved by over 1 Å. Its energy and levels include that rearrangement. With the passivant: In HSE06 the far atoms' potential fits the model of charge +7, +5 and +4 poorly, so its correction is less sure.", "HSE06": 1.66, "HISS": 2.3, "TASK": 0.88, "r²SCAN": 0.74}, {"member": "at a depth of 5.9 Å (O224, which was bonded to two In, one Ga and one Zn)", "note": "In HSE06 these two charges are never the lowest together. In HSE06's charge +7, +5 and +4 the passivant isn't bonded to C271, as it is in the rest. A level between the two sorts moves the passivant, which may have a barrier. Bare: In HSE06 these atoms have left their sites in the clean stack, by up to 2.4 Å: in charge +6, In33, Zn50, Zn58 and O103; in charge +4, In33. The energies and levels of such a charge include that rearrangement. Bare: In charge +4 the atoms ended in different forms in HSE06 and r²SCAN, so part of their difference is one of structure. Bare: In HSE06's charge +6 the stack has rebonded well beyond the defect, and an atom over 5 Å away has moved by over 1 Å. Its energy and levels include that rearrangement. Bare: In HSE06 the far atoms' potential fits the model of charge +6 and +4 poorly, so its correction is less sure. With the passivant: In HSE06 these atoms have left their sites in the clean stack, by up to 2.3 Å: in charge +7, In33, Zn50, Zn58 and O103; in charge +5, In33 and O243; in charge +3, Zn50. The energies and levels of such a charge include that rearrangement. With the passivant: In charge +2 the atoms ended in different forms in HSE06 and r²SCAN, so part of their difference is one of structure. With the passivant: In HSE06's charge +7 and +5 the stack has rebonded well beyond the defect, and an atom over 5 Å away has moved by over 1 Å. Its energy and levels include that rearrangement. With the passivant: In HSE06 the far atoms' potential fits the model of charge +7 and +5 poorly, so its correction is less sure.", "HSE06": 1.22, "HISS": 1.71, "TASK": 0.39, "r²SCAN": 0.44}], "agreement": {"margin": 0.05, "HISS against HSE06": {"on_each_member's_sign": {"agree": 3, "disagree": 0}, "on_each_pair's_order": {"agree": 3, "disagree": 0}, "mean_difference": 0.54, "mean_absolute_difference_as_percent_of_the_mean_size": 32.3, "mean_absolute_difference_in_changes_between_members_as_percent_of_their_mean_size": 16.3}, "TASK against HSE06": {"on_each_member's_sign": {"agree": 3, "disagree": 0}, "on_each_pair's_order": {"agree": 2, "disagree": 1}, "mean_difference": -1.01, "mean_absolute_difference_as_percent_of_the_mean_size": 60.2, "mean_absolute_difference_in_changes_between_members_as_percent_of_their_mean_size": 68.5}, "r²SCAN against HSE06": {"on_each_member's_sign": {"agree": 3, "disagree": 0}, "on_each_pair's_order": {"agree": 3, "disagree": 0}, "mean_difference": -0.923, "mean_absolute_difference_as_percent_of_the_mean_size": 55.2, "mean_absolute_difference_in_changes_between_members_as_percent_of_their_mean_size": 31.5}}}, {"quantity": "the level +3/+2 with the passivant, in eV over the valence edge of amorphous InGa₃Zn₂O₈", "methods_and_checks": ["Plane-wave PAW DFT, with waves that fade out about a cutoff of 510 eV and end at 561, the one k-point (¼, ¼, ¼) and 0.01 eV of Gaussian smearing. The meta-GGA r²SCAN and the screened hybrid HSE06 each relaxed all the atoms, at a fixed lattice. The learned potential PET-MAD proposed the forms. Each defect is in its lowest held charge, and a group such as OH is whole unless a note says otherwise. A layer's band edges are calculated apart, in the same functional on a k-mesh, and lined up by the potential at its inner atoms. They are the bulk material's, and lack a thin layer's confinement, though a monolayer's are those of the lone sheet. A crystal's have r²SCAN's shift from spin–orbit coupling, which nothing else has, and a glass's lie in the tails of its bands. Against 10 measured activation energies of H₂'s reaction with dangling bonds and of the H's loss, with zero-point terms, HSE06 was 0.35 eV off on average (16% of their size). That missed our marks, but beat predicting no change between like cases. The others' mean misses were: HISS 0.36 eV (17%), r²SCAN 0.39 eV (18%). At the Si and Ge of a channel, its barriers counted from H₂ in the gas were on average 0.33 eV too low (21%), and its energies to free an H atom 0.48 eV too high (18%). Some of the measured barriers count from H₂ dissolved in the oxide, which could move that first error by 0.1 eV (6%) either way. Those are all in Si, SiGe, SiC or SiO₂, and no other material's, passivant's or step's energy was checked. r²SCAN's anharmonic X–H stretches were on average 2.6% from 12 measured ones, some of them on free surfaces. That failed our check, as it did no better between like cases than predicting no change. Against 10 measured levels of dangling bonds at Si and SiC under SiO₂, HSE06 was 0.58 eV off on average (28% of the gap). That failed our check, as it did no better between like cases than predicting no change. On Si its +1/0 levels were on average 0.31 eV too low (28%), and its 0/−1 levels 0.13 eV too high (12%). On SiC those of a C adatom over a second-layer C, which may not be the measured centre, were 2.01 eV too high (62%). Against 46 measured levels of main-group defects in bulk crystals, placed in the middle of such stacks' channels, HSE06 gave a value for 43, and was 0.13 eV off on average (7% of the gap). That missed our marks, but beat predicting no change between like cases. Against 24 measured levels of transition metals placed likewise, HSE06 was 0.18 eV off on average (13% of the gap). That passed our check. Against 9 measured levels in insulators, which are less surely assigned, HSE06 gave a value for 7, and was 0.54 eV off on average (8% of the insulator's calculated gap), mostly too low. That missed our marks, but beat predicting no change between like cases. Against 36 measured valence offsets at insulators, HSE06 was 0.73 eV off on average (36% of their size), mostly too low. That missed our marks, but beat predicting no change between like cases. HSE06's isotropic hyperfine couplings were a median of 22% from 9 measured ones. That missed our marks, but beat predicting no change between like cases."], "members": [{"member": "at a depth of 1.0 Å (O216, which was bonded to one Al, one Ga and one Zn)", "note": "In HSE06 these two charges are never the lowest together. In HSE06's charge +7, +6, +5, +4, +3, +2 and +1 the passivant isn't bonded to C271, as it is in the rest. A level between the two sorts moves the passivant, which may have a barrier. This site's other passivants may count from the higher form, so their energies needn't compare with these. Bare: In r²SCAN charge +4 lies 0.83 eV lower, by its relaxation alone, once the defect has moved to a site nearby, which isn't counted here. Bare: In HSE06 these atoms have left their sites in the clean stack, by up to 3.5 Å: in charge +6, C271 and O215; in charge +4, C271 and O138; in charge +3, +2, +1 and 0, O138. The energies and levels of such a charge include that rearrangement. Bare: In HSE06's charge +6 and +2 the stack has rebonded well beyond the defect, and an atom over 5 Å away has moved by over 1 Å. Its energy and levels include that rearrangement. Bare: In HSE06 the far atoms' potential fits the model of charge +6 poorly, so its correction is less sure. With the passivant: In HSE06 charge +6 lies 0.55 eV lower, by its relaxation alone, once the defect has moved to a site nearby, which isn't counted here. With the passivant: In HSE06 these atoms have left their sites in the clean stack, by up to 3.9 Å: in charge +7, C271 and O215; in charge +6, O138 and O215; in charge +5, O117 and O138; in charge +4, O112 and O215; in charge +3, O215; in charge +2 and +1, O138; in charge 0, C271. The energies and levels of such a charge include that rearrangement. With the passivant: In charge +6, +2 and +1 the atoms ended in different forms in HSE06 and r²SCAN, so part of their difference is one of structure. With the passivant: In HSE06's charge +7, +6, +5, +4 and +3 the stack has rebonded well beyond the defect, and an atom over 5 Å away has moved by over 1 Å. Its energy and levels include that rearrangement. With the passivant: In HSE06 the far atoms' potential fits the model of charge +7, +6, +5, +4 and +3 poorly, so its correction is less sure. ", "HSE06": 3.09, "HISS": 3.68, "TASK": 2.27, "r²SCAN": 2.16}, {"member": "at a depth of 1.1 Å (O253, which was bonded to two Ga and two Zn)", "note": "In HSE06 these two charges are never the lowest together. In HSE06's charge +7, +4 and +3 the passivant isn't bonded to C271, as it is in the rest. A level between the two sorts moves the passivant, which may have a barrier. This site's other passivants may count from the higher form, so their energies needn't compare with these. Bare: In HSE06 these atoms have left their sites in the clean stack, by up to 3.9 Å: in charge +6, C271, Ga8, Ga18, In31, Zn44, Zn56 and Zn60; in charge +4, C271, Ga18, Zn44, Zn60 and O130; in charge +3 and +2, C271 and Zn44. The energies and levels of such a charge include that rearrangement. Bare: In charge +3 and +2 the atoms ended in different forms in HSE06 and r²SCAN, so part of their difference is one of structure. Bare: In HSE06's charge +6 and +4 the stack has rebonded well beyond the defect, and an atom over 5 Å away has moved by over 1 Å. Its energy and levels include that rearrangement. Bare: In HSE06 the far atoms' potential fits the model of charge +6 poorly, so its correction is less sure. With the passivant: In HSE06 these atoms have left their sites in the clean stack, by up to 3.8 Å: in charge +7, C271, Ga8, In31, Zn56, Zn57 and Zn60; in charge +5, Ga18, Zn44, O83, O117, O130 and O204; in charge +4 and +3, C271, Zn44 and O83; in charge +2, C271, Ga18 and Zn44; in charge +1, C271; in charge 0 and −1, Zn44. The energies and levels of such a charge include that rearrangement. With the passivant: In HSE06's charge +7 and +4 the stack has rebonded well beyond the defect, and an atom over 5 Å away has moved by over 1 Å. Its energy and levels include that rearrangement. With the passivant: In HSE06 the far atoms' potential fits the model of charge +7, +5 and +4 poorly, so its correction is less sure.", "HSE06": 3.82, "HISS": 4.48, "TASK": 2.26, "r²SCAN": 2.57}, {"member": "at a depth of 5.9 Å (O224, which was bonded to two In, one Ga and one Zn)", "note": "In HSE06 these two charges are never the lowest together. In HSE06's charge +7, +5 and +4 the passivant isn't bonded to C271, as it is in the rest. A level between the two sorts moves the passivant, which may have a barrier. Bare: In HSE06 these atoms have left their sites in the clean stack, by up to 2.4 Å: in charge +6, In33, Zn50, Zn58 and O103; in charge +4, In33. The energies and levels of such a charge include that rearrangement. Bare: In charge +4 the atoms ended in different forms in HSE06 and r²SCAN, so part of their difference is one of structure. Bare: In HSE06's charge +6 the stack has rebonded well beyond the defect, and an atom over 5 Å away has moved by over 1 Å. Its energy and levels include that rearrangement. Bare: In HSE06 the far atoms' potential fits the model of charge +6 and +4 poorly, so its correction is less sure. With the passivant: In HSE06 these atoms have left their sites in the clean stack, by up to 2.3 Å: in charge +7, In33, Zn50, Zn58 and O103; in charge +5, In33 and O243; in charge +3, Zn50. The energies and levels of such a charge include that rearrangement. With the passivant: In charge +2 the atoms ended in different forms in HSE06 and r²SCAN, so part of their difference is one of structure. With the passivant: In HSE06's charge +7 and +5 the stack has rebonded well beyond the defect, and an atom over 5 Å away has moved by over 1 Å. Its energy and levels include that rearrangement. With the passivant: In HSE06 the far atoms' potential fits the model of charge +7 and +5 poorly, so its correction is less sure.", "HSE06": 3.29, "HISS": 3.71, "TASK": 2.24, "r²SCAN": 2.1}], "agreement": {"margin": 0.05, "HISS against HSE06": {"on_each_member's_sign": {"agree": 3, "disagree": 0}, "on_each_pair's_order": {"agree": 2, "disagree": 0, "too_close_to_tell": 1}, "mean_difference": 0.557, "mean_absolute_difference_as_percent_of_the_mean_size": 16.4, "mean_absolute_difference_in_changes_between_members_as_percent_of_their_mean_size": 32.9}, "TASK against HSE06": {"on_each_member's_sign": {"agree": 3, "disagree": 0}, "on_each_pair's_order": {"agree": 0, "disagree": 0, "too_close_to_tell": 3}, "mean_difference": -1.14, "mean_absolute_difference_as_percent_of_the_mean_size": 33.6, "mean_absolute_difference_in_changes_between_members_as_percent_of_their_mean_size": 101.4}, "r²SCAN against HSE06": {"on_each_member's_sign": {"agree": 3, "disagree": 0}, "on_each_pair's_order": {"agree": 2, "disagree": 1}, "mean_difference": -1.12, "mean_absolute_difference_as_percent_of_the_mean_size": 33.0, "mean_absolute_difference_in_changes_between_members_as_percent_of_their_mean_size": 43.8}}}, {"quantity": "the level +2/+1 with the passivant, in eV over the valence edge of amorphous InGa₃Zn₂O₈", "methods_and_checks": ["Plane-wave PAW DFT, with waves that fade out about a cutoff of 510 eV and end at 561, the one k-point (¼, ¼, ¼) and 0.01 eV of Gaussian smearing. The meta-GGA r²SCAN and the screened hybrid HSE06 each relaxed all the atoms, at a fixed lattice. The learned potential PET-MAD proposed the forms. Each defect is in its lowest held charge, and a group such as OH is whole unless a note says otherwise. A layer's band edges are calculated apart, in the same functional on a k-mesh, and lined up by the potential at its inner atoms. They are the bulk material's, and lack a thin layer's confinement, though a monolayer's are those of the lone sheet. A crystal's have r²SCAN's shift from spin–orbit coupling, which nothing else has, and a glass's lie in the tails of its bands. Against 10 measured activation energies of H₂'s reaction with dangling bonds and of the H's loss, with zero-point terms, HSE06 was 0.35 eV off on average (16% of their size). That missed our marks, but beat predicting no change between like cases. The others' mean misses were: HISS 0.36 eV (17%), r²SCAN 0.39 eV (18%). At the Si and Ge of a channel, its barriers counted from H₂ in the gas were on average 0.33 eV too low (21%), and its energies to free an H atom 0.48 eV too high (18%). Some of the measured barriers count from H₂ dissolved in the oxide, which could move that first error by 0.1 eV (6%) either way. Those are all in Si, SiGe, SiC or SiO₂, and no other material's, passivant's or step's energy was checked. r²SCAN's anharmonic X–H stretches were on average 2.6% from 12 measured ones, some of them on free surfaces. That failed our check, as it did no better between like cases than predicting no change. Against 10 measured levels of dangling bonds at Si and SiC under SiO₂, HSE06 was 0.58 eV off on average (28% of the gap). That failed our check, as it did no better between like cases than predicting no change. On Si its +1/0 levels were on average 0.31 eV too low (28%), and its 0/−1 levels 0.13 eV too high (12%). On SiC those of a C adatom over a second-layer C, which may not be the measured centre, were 2.01 eV too high (62%). Against 46 measured levels of main-group defects in bulk crystals, placed in the middle of such stacks' channels, HSE06 gave a value for 43, and was 0.13 eV off on average (7% of the gap). That missed our marks, but beat predicting no change between like cases. Against 24 measured levels of transition metals placed likewise, HSE06 was 0.18 eV off on average (13% of the gap). That passed our check. Against 9 measured levels in insulators, which are less surely assigned, HSE06 gave a value for 7, and was 0.54 eV off on average (8% of the insulator's calculated gap), mostly too low. That missed our marks, but beat predicting no change between like cases. Against 36 measured valence offsets at insulators, HSE06 was 0.73 eV off on average (36% of their size), mostly too low. That missed our marks, but beat predicting no change between like cases. HSE06's isotropic hyperfine couplings were a median of 22% from 9 measured ones. That missed our marks, but beat predicting no change between like cases."], "members": [{"member": "at a depth of 1.0 Å (O216, which was bonded to one Al, one Ga and one Zn)", "note": "In HSE06 these two charges are never the lowest together. In HSE06's charge +7, +6, +5, +4, +3, +2 and +1 the passivant isn't bonded to C271, as it is in the rest. A level between the two sorts moves the passivant, which may have a barrier. This site's other passivants may count from the higher form, so their energies needn't compare with these. Bare: In r²SCAN charge +4 lies 0.83 eV lower, by its relaxation alone, once the defect has moved to a site nearby, which isn't counted here. Bare: In HSE06 these atoms have left their sites in the clean stack, by up to 3.5 Å: in charge +6, C271 and O215; in charge +4, C271 and O138; in charge +3, +2, +1 and 0, O138. The energies and levels of such a charge include that rearrangement. Bare: In HSE06's charge +6 and +2 the stack has rebonded well beyond the defect, and an atom over 5 Å away has moved by over 1 Å. Its energy and levels include that rearrangement. Bare: In HSE06 the far atoms' potential fits the model of charge +6 poorly, so its correction is less sure. With the passivant: In HSE06 charge +6 lies 0.55 eV lower, by its relaxation alone, once the defect has moved to a site nearby, which isn't counted here. With the passivant: In HSE06 these atoms have left their sites in the clean stack, by up to 3.9 Å: in charge +7, C271 and O215; in charge +6, O138 and O215; in charge +5, O117 and O138; in charge +4, O112 and O215; in charge +3, O215; in charge +2 and +1, O138; in charge 0, C271. The energies and levels of such a charge include that rearrangement. With the passivant: In charge +6, +2 and +1 the atoms ended in different forms in HSE06 and r²SCAN, so part of their difference is one of structure. With the passivant: In HSE06's charge +7, +6, +5, +4 and +3 the stack has rebonded well beyond the defect, and an atom over 5 Å away has moved by over 1 Å. Its energy and levels include that rearrangement. With the passivant: In HSE06 the far atoms' potential fits the model of charge +7, +6, +5, +4 and +3 poorly, so its correction is less sure. ", "HSE06": 2.64, "HISS": 3.38, "TASK": 1.39, "r²SCAN": 1.48}, {"member": "at a depth of 1.1 Å (O253, which was bonded to two Ga and two Zn)", "note": "In HSE06 these two charges are never the lowest together. In HSE06's charge +7, +4 and +3 the passivant isn't bonded to C271, as it is in the rest. A level between the two sorts moves the passivant, which may have a barrier. This site's other passivants may count from the higher form, so their energies needn't compare with these. Bare: In HSE06 these atoms have left their sites in the clean stack, by up to 3.9 Å: in charge +6, C271, Ga8, Ga18, In31, Zn44, Zn56 and Zn60; in charge +4, C271, Ga18, Zn44, Zn60 and O130; in charge +3 and +2, C271 and Zn44. The energies and levels of such a charge include that rearrangement. Bare: In charge +3 and +2 the atoms ended in different forms in HSE06 and r²SCAN, so part of their difference is one of structure. Bare: In HSE06's charge +6 and +4 the stack has rebonded well beyond the defect, and an atom over 5 Å away has moved by over 1 Å. Its energy and levels include that rearrangement. Bare: In HSE06 the far atoms' potential fits the model of charge +6 poorly, so its correction is less sure. With the passivant: In HSE06 these atoms have left their sites in the clean stack, by up to 3.8 Å: in charge +7, C271, Ga8, In31, Zn56, Zn57 and Zn60; in charge +5, Ga18, Zn44, O83, O117, O130 and O204; in charge +4 and +3, C271, Zn44 and O83; in charge +2, C271, Ga18 and Zn44; in charge +1, C271; in charge 0 and −1, Zn44. The energies and levels of such a charge include that rearrangement. With the passivant: In HSE06's charge +7 and +4 the stack has rebonded well beyond the defect, and an atom over 5 Å away has moved by over 1 Å. Its energy and levels include that rearrangement. With the passivant: In HSE06 the far atoms' potential fits the model of charge +7, +5 and +4 poorly, so its correction is less sure.", "HSE06": 1.74, "HISS": 2.25, "TASK": 0.98, "r²SCAN": 0.92}, {"member": "at a depth of 5.9 Å (O224, which was bonded to two In, one Ga and one Zn)", "note": "In HSE06 these two charges are never the lowest together. In HSE06's charge +7, +5 and +4 the passivant isn't bonded to C271, as it is in the rest. A level between the two sorts moves the passivant, which may have a barrier. Bare: In HSE06 these atoms have left their sites in the clean stack, by up to 2.4 Å: in charge +6, In33, Zn50, Zn58 and O103; in charge +4, In33. The energies and levels of such a charge include that rearrangement. Bare: In charge +4 the atoms ended in different forms in HSE06 and r²SCAN, so part of their difference is one of structure. Bare: In HSE06's charge +6 the stack has rebonded well beyond the defect, and an atom over 5 Å away has moved by over 1 Å. Its energy and levels include that rearrangement. Bare: In HSE06 the far atoms' potential fits the model of charge +6 and +4 poorly, so its correction is less sure. With the passivant: In HSE06 these atoms have left their sites in the clean stack, by up to 2.3 Å: in charge +7, In33, Zn50, Zn58 and O103; in charge +5, In33 and O243; in charge +3, Zn50. The energies and levels of such a charge include that rearrangement. With the passivant: In charge +2 the atoms ended in different forms in HSE06 and r²SCAN, so part of their difference is one of structure. With the passivant: In HSE06's charge +7 and +5 the stack has rebonded well beyond the defect, and an atom over 5 Å away has moved by over 1 Å. Its energy and levels include that rearrangement. With the passivant: In HSE06 the far atoms' potential fits the model of charge +7 and +5 poorly, so its correction is less sure.", "HSE06": 2.29, "HISS": 2.93, "TASK": 1.69, "r²SCAN": 1.5}], "agreement": {"margin": 0.05, "HISS against HSE06": {"on_each_member's_sign": {"agree": 3, "disagree": 0}, "on_each_pair's_order": {"agree": 3, "disagree": 0}, "mean_difference": 0.63, "mean_absolute_difference_as_percent_of_the_mean_size": 28.3, "mean_absolute_difference_in_changes_between_members_as_percent_of_their_mean_size": 25.6}, "TASK against HSE06": {"on_each_member's_sign": {"agree": 3, "disagree": 0}, "on_each_pair's_order": {"agree": 2, "disagree": 1}, "mean_difference": -0.87, "mean_absolute_difference_as_percent_of_the_mean_size": 39.1, "mean_absolute_difference_in_changes_between_members_as_percent_of_their_mean_size": 72.2}, "r²SCAN against HSE06": {"on_each_member's_sign": {"agree": 3, "disagree": 0}, "on_each_pair's_order": {"agree": 2, "disagree": 0, "too_close_to_tell": 1}, "mean_difference": -0.923, "mean_absolute_difference_as_percent_of_the_mean_size": 41.5, "mean_absolute_difference_in_changes_between_members_as_percent_of_their_mean_size": 41.1}}}, {"quantity": "the level +1/0 with the passivant, in eV over the valence edge of amorphous InGa₃Zn₂O₈", "methods_and_checks": ["Plane-wave PAW DFT, with waves that fade out about a cutoff of 510 eV and end at 561, the one k-point (¼, ¼, ¼) and 0.01 eV of Gaussian smearing. The meta-GGA r²SCAN and the screened hybrid HSE06 each relaxed all the atoms, at a fixed lattice. The learned potential PET-MAD proposed the forms. Each defect is in its lowest held charge, and a group such as OH is whole unless a note says otherwise. A layer's band edges are calculated apart, in the same functional on a k-mesh, and lined up by the potential at its inner atoms. They are the bulk material's, and lack a thin layer's confinement, though a monolayer's are those of the lone sheet. A crystal's have r²SCAN's shift from spin–orbit coupling, which nothing else has, and a glass's lie in the tails of its bands. Against 10 measured activation energies of H₂'s reaction with dangling bonds and of the H's loss, with zero-point terms, HSE06 was 0.35 eV off on average (16% of their size). That missed our marks, but beat predicting no change between like cases. The others' mean misses were: HISS 0.36 eV (17%), r²SCAN 0.39 eV (18%). At the Si and Ge of a channel, its barriers counted from H₂ in the gas were on average 0.33 eV too low (21%), and its energies to free an H atom 0.48 eV too high (18%). Some of the measured barriers count from H₂ dissolved in the oxide, which could move that first error by 0.1 eV (6%) either way. Those are all in Si, SiGe, SiC or SiO₂, and no other material's, passivant's or step's energy was checked. r²SCAN's anharmonic X–H stretches were on average 2.6% from 12 measured ones, some of them on free surfaces. That failed our check, as it did no better between like cases than predicting no change. Against 10 measured levels of dangling bonds at Si and SiC under SiO₂, HSE06 was 0.58 eV off on average (28% of the gap). That failed our check, as it did no better between like cases than predicting no change. On Si its +1/0 levels were on average 0.31 eV too low (28%), and its 0/−1 levels 0.13 eV too high (12%). On SiC those of a C adatom over a second-layer C, which may not be the measured centre, were 2.01 eV too high (62%). Against 46 measured levels of main-group defects in bulk crystals, placed in the middle of such stacks' channels, HSE06 gave a value for 43, and was 0.13 eV off on average (7% of the gap). That missed our marks, but beat predicting no change between like cases. Against 24 measured levels of transition metals placed likewise, HSE06 was 0.18 eV off on average (13% of the gap). That passed our check. Against 9 measured levels in insulators, which are less surely assigned, HSE06 gave a value for 7, and was 0.54 eV off on average (8% of the insulator's calculated gap), mostly too low. That missed our marks, but beat predicting no change between like cases. Against 36 measured valence offsets at insulators, HSE06 was 0.73 eV off on average (36% of their size), mostly too low. That missed our marks, but beat predicting no change between like cases. HSE06's isotropic hyperfine couplings were a median of 22% from 9 measured ones. That missed our marks, but beat predicting no change between like cases."], "members": [{"member": "at a depth of 1.0 Å (O216, which was bonded to one Al, one Ga and one Zn)", "note": "In HSE06 these two charges are never the lowest together. In HSE06's charge +7, +6, +5, +4, +3, +2 and +1 the passivant isn't bonded to C271, as it is in the rest. A level between the two sorts moves the passivant, which may have a barrier. This site's other passivants may count from the higher form, so their energies needn't compare with these. Bare: In r²SCAN charge +4 lies 0.83 eV lower, by its relaxation alone, once the defect has moved to a site nearby, which isn't counted here. Bare: In HSE06 these atoms have left their sites in the clean stack, by up to 3.5 Å: in charge +6, C271 and O215; in charge +4, C271 and O138; in charge +3, +2, +1 and 0, O138. The energies and levels of such a charge include that rearrangement. Bare: In HSE06's charge +6 and +2 the stack has rebonded well beyond the defect, and an atom over 5 Å away has moved by over 1 Å. Its energy and levels include that rearrangement. Bare: In HSE06 the far atoms' potential fits the model of charge +6 poorly, so its correction is less sure. With the passivant: In HSE06 charge +6 lies 0.55 eV lower, by its relaxation alone, once the defect has moved to a site nearby, which isn't counted here. With the passivant: In HSE06 these atoms have left their sites in the clean stack, by up to 3.9 Å: in charge +7, C271 and O215; in charge +6, O138 and O215; in charge +5, O117 and O138; in charge +4, O112 and O215; in charge +3, O215; in charge +2 and +1, O138; in charge 0, C271. The energies and levels of such a charge include that rearrangement. With the passivant: In charge +6, +2 and +1 the atoms ended in different forms in HSE06 and r²SCAN, so part of their difference is one of structure. With the passivant: In HSE06's charge +7, +6, +5, +4 and +3 the stack has rebonded well beyond the defect, and an atom over 5 Å away has moved by over 1 Å. Its energy and levels include that rearrangement. With the passivant: In HSE06 the far atoms' potential fits the model of charge +7, +6, +5, +4 and +3 poorly, so its correction is less sure. ", "HSE06": 2.94, "HISS": 3.46, "TASK": 1.17, "r²SCAN": 1.79}, {"member": "at a depth of 1.1 Å (O253, which was bonded to two Ga and two Zn)", "note": "In HSE06 these two charges are never the lowest together. In HSE06's charge +7, +4 and +3 the passivant isn't bonded to C271, as it is in the rest. A level between the two sorts moves the passivant, which may have a barrier. This site's other passivants may count from the higher form, so their energies needn't compare with these. Bare: In HSE06 these atoms have left their sites in the clean stack, by up to 3.9 Å: in charge +6, C271, Ga8, Ga18, In31, Zn44, Zn56 and Zn60; in charge +4, C271, Ga18, Zn44, Zn60 and O130; in charge +3 and +2, C271 and Zn44. The energies and levels of such a charge include that rearrangement. Bare: In charge +3 and +2 the atoms ended in different forms in HSE06 and r²SCAN, so part of their difference is one of structure. Bare: In HSE06's charge +6 and +4 the stack has rebonded well beyond the defect, and an atom over 5 Å away has moved by over 1 Å. Its energy and levels include that rearrangement. Bare: In HSE06 the far atoms' potential fits the model of charge +6 poorly, so its correction is less sure. With the passivant: In HSE06 these atoms have left their sites in the clean stack, by up to 3.8 Å: in charge +7, C271, Ga8, In31, Zn56, Zn57 and Zn60; in charge +5, Ga18, Zn44, O83, O117, O130 and O204; in charge +4 and +3, C271, Zn44 and O83; in charge +2, C271, Ga18 and Zn44; in charge +1, C271; in charge 0 and −1, Zn44. The energies and levels of such a charge include that rearrangement. With the passivant: In HSE06's charge +7 and +4 the stack has rebonded well beyond the defect, and an atom over 5 Å away has moved by over 1 Å. Its energy and levels include that rearrangement. With the passivant: In HSE06 the far atoms' potential fits the model of charge +7, +5 and +4 poorly, so its correction is less sure.", "HSE06": 2.87, "HISS": 3.26, "TASK": 1.73, "r²SCAN": 1.75}], "agreement": {"margin": 0.05, "HISS against HSE06": {"on_each_member's_sign": {"agree": 2, "disagree": 0}, "on_each_pair's_order": {"agree": 1, "disagree": 0}, "mean_difference": 0.455, "mean_absolute_difference_as_percent_of_the_mean_size": 15.7, "mean_absolute_difference_in_changes_between_members_as_percent_of_their_mean_size": 185.7}, "TASK against HSE06": {"on_each_member's_sign": {"agree": 2, "disagree": 0}, "on_each_pair's_order": {"agree": 0, "disagree": 1}, "mean_difference": -1.46, "mean_absolute_difference_as_percent_of_the_mean_size": 50.1, "mean_absolute_difference_in_changes_between_members_as_percent_of_their_mean_size": 900.0}, "r²SCAN against HSE06": {"on_each_member's_sign": {"agree": 2, "disagree": 0}, "on_each_pair's_order": {"agree": 0, "disagree": 0, "too_close_to_tell": 1}, "mean_difference": -1.14, "mean_absolute_difference_as_percent_of_the_mean_size": 39.1, "mean_absolute_difference_in_changes_between_members_as_percent_of_their_mean_size": 42.9}}}, {"quantity": "the level 0/−1 with the passivant, in eV over the valence edge of amorphous InGa₃Zn₂O₈", "methods_and_checks": ["Plane-wave PAW DFT, with waves that fade out about a cutoff of 510 eV and end at 561, the one k-point (¼, ¼, ¼) and 0.01 eV of Gaussian smearing. The meta-GGA r²SCAN and the screened hybrid HSE06 each relaxed all the atoms, at a fixed lattice. The learned potential PET-MAD proposed the forms. Each defect is in its lowest held charge, and a group such as OH is whole unless a note says otherwise. A layer's band edges are calculated apart, in the same functional on a k-mesh, and lined up by the potential at its inner atoms. They are the bulk material's, and lack a thin layer's confinement, though a monolayer's are those of the lone sheet. A crystal's have r²SCAN's shift from spin–orbit coupling, which nothing else has, and a glass's lie in the tails of its bands. Against 10 measured activation energies of H₂'s reaction with dangling bonds and of the H's loss, with zero-point terms, HSE06 was 0.35 eV off on average (16% of their size). That missed our marks, but beat predicting no change between like cases. The others' mean misses were: HISS 0.36 eV (17%), r²SCAN 0.39 eV (18%). At the Si and Ge of a channel, its barriers counted from H₂ in the gas were on average 0.33 eV too low (21%), and its energies to free an H atom 0.48 eV too high (18%). Some of the measured barriers count from H₂ dissolved in the oxide, which could move that first error by 0.1 eV (6%) either way. Those are all in Si, SiGe, SiC or SiO₂, and no other material's, passivant's or step's energy was checked. r²SCAN's anharmonic X–H stretches were on average 2.6% from 12 measured ones, some of them on free surfaces. That failed our check, as it did no better between like cases than predicting no change. Against 10 measured levels of dangling bonds at Si and SiC under SiO₂, HSE06 was 0.58 eV off on average (28% of the gap). That failed our check, as it did no better between like cases than predicting no change. On Si its +1/0 levels were on average 0.31 eV too low (28%), and its 0/−1 levels 0.13 eV too high (12%). On SiC those of a C adatom over a second-layer C, which may not be the measured centre, were 2.01 eV too high (62%). Against 46 measured levels of main-group defects in bulk crystals, placed in the middle of such stacks' channels, HSE06 gave a value for 43, and was 0.13 eV off on average (7% of the gap). That missed our marks, but beat predicting no change between like cases. Against 24 measured levels of transition metals placed likewise, HSE06 was 0.18 eV off on average (13% of the gap). That passed our check. Against 9 measured levels in insulators, which are less surely assigned, HSE06 gave a value for 7, and was 0.54 eV off on average (8% of the insulator's calculated gap), mostly too low. That missed our marks, but beat predicting no change between like cases. Against 36 measured valence offsets at insulators, HSE06 was 0.73 eV off on average (36% of their size), mostly too low. That missed our marks, but beat predicting no change between like cases. HSE06's isotropic hyperfine couplings were a median of 22% from 9 measured ones. That missed our marks, but beat predicting no change between like cases."], "members": [{"member": "at a depth of 1.0 Å (O216, which was bonded to one Al, one Ga and one Zn)", "note": "In HSE06 these two charges are never the lowest together. In HSE06's charge +7, +6, +5, +4, +3, +2 and +1 the passivant isn't bonded to C271, as it is in the rest. A level between the two sorts moves the passivant, which may have a barrier. This site's other passivants may count from the higher form, so their energies needn't compare with these. Bare: In r²SCAN charge +4 lies 0.83 eV lower, by its relaxation alone, once the defect has moved to a site nearby, which isn't counted here. Bare: In HSE06 these atoms have left their sites in the clean stack, by up to 3.5 Å: in charge +6, C271 and O215; in charge +4, C271 and O138; in charge +3, +2, +1 and 0, O138. The energies and levels of such a charge include that rearrangement. Bare: In HSE06's charge +6 and +2 the stack has rebonded well beyond the defect, and an atom over 5 Å away has moved by over 1 Å. Its energy and levels include that rearrangement. Bare: In HSE06 the far atoms' potential fits the model of charge +6 poorly, so its correction is less sure. With the passivant: In HSE06 charge +6 lies 0.55 eV lower, by its relaxation alone, once the defect has moved to a site nearby, which isn't counted here. With the passivant: In HSE06 these atoms have left their sites in the clean stack, by up to 3.9 Å: in charge +7, C271 and O215; in charge +6, O138 and O215; in charge +5, O117 and O138; in charge +4, O112 and O215; in charge +3, O215; in charge +2 and +1, O138; in charge 0, C271. The energies and levels of such a charge include that rearrangement. With the passivant: In charge +6, +2 and +1 the atoms ended in different forms in HSE06 and r²SCAN, so part of their difference is one of structure. With the passivant: In HSE06's charge +7, +6, +5, +4 and +3 the stack has rebonded well beyond the defect, and an atom over 5 Å away has moved by over 1 Å. Its energy and levels include that rearrangement. With the passivant: In HSE06 the far atoms' potential fits the model of charge +7, +6, +5, +4 and +3 poorly, so its correction is less sure. ", "HSE06": 2.13, "HISS": 2.79, "TASK": 1.54, "r²SCAN": 1.43}, {"member": "at a depth of 1.1 Å (O253, which was bonded to two Ga and two Zn)", "note": "In HSE06 these two charges are never the lowest together. In HSE06's charge +7, +4 and +3 the passivant isn't bonded to C271, as it is in the rest. A level between the two sorts moves the passivant, which may have a barrier. This site's other passivants may count from the higher form, so their energies needn't compare with these. Bare: In HSE06 these atoms have left their sites in the clean stack, by up to 3.9 Å: in charge +6, C271, Ga8, Ga18, In31, Zn44, Zn56 and Zn60; in charge +4, C271, Ga18, Zn44, Zn60 and O130; in charge +3 and +2, C271 and Zn44. The energies and levels of such a charge include that rearrangement. Bare: In charge +3 and +2 the atoms ended in different forms in HSE06 and r²SCAN, so part of their difference is one of structure. Bare: In HSE06's charge +6 and +4 the stack has rebonded well beyond the defect, and an atom over 5 Å away has moved by over 1 Å. Its energy and levels include that rearrangement. Bare: In HSE06 the far atoms' potential fits the model of charge +6 poorly, so its correction is less sure. With the passivant: In HSE06 these atoms have left their sites in the clean stack, by up to 3.8 Å: in charge +7, C271, Ga8, In31, Zn56, Zn57 and Zn60; in charge +5, Ga18, Zn44, O83, O117, O130 and O204; in charge +4 and +3, C271, Zn44 and O83; in charge +2, C271, Ga18 and Zn44; in charge +1, C271; in charge 0 and −1, Zn44. The energies and levels of such a charge include that rearrangement. With the passivant: In HSE06's charge +7 and +4 the stack has rebonded well beyond the defect, and an atom over 5 Å away has moved by over 1 Å. Its energy and levels include that rearrangement. With the passivant: In HSE06 the far atoms' potential fits the model of charge +7, +5 and +4 poorly, so its correction is less sure.", "HSE06": 2.59, "HISS": 3.2, "TASK": 2.05, "r²SCAN": 1.82}], "agreement": {"margin": 0.05, "HISS against HSE06": {"on_each_member's_sign": {"agree": 2, "disagree": 0}, "on_each_pair's_order": {"agree": 1, "disagree": 0}, "mean_difference": 0.635, "mean_absolute_difference_as_percent_of_the_mean_size": 26.9, "mean_absolute_difference_in_changes_between_members_as_percent_of_their_mean_size": 10.9}, "TASK against HSE06": {"on_each_member's_sign": {"agree": 2, "disagree": 0}, "on_each_pair's_order": {"agree": 1, "disagree": 0}, "mean_difference": -0.565, "mean_absolute_difference_as_percent_of_the_mean_size": 23.9, "mean_absolute_difference_in_changes_between_members_as_percent_of_their_mean_size": 10.9}, "r²SCAN against HSE06": {"on_each_member's_sign": {"agree": 2, "disagree": 0}, "on_each_pair's_order": {"agree": 1, "disagree": 0}, "mean_difference": -0.735, "mean_absolute_difference_as_percent_of_the_mean_size": 31.1, "mean_absolute_difference_in_changes_between_members_as_percent_of_their_mean_size": 15.2}}}]}